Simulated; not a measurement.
{"formula": "GeO2", "space_group": "Pbcn", "property": "point defect", "of": {"defect": "interstitial H"}, "method": {"name": "HSE06 supercell at one k-point, with the atoms held where r²SCAN left them after a search in PBEsol, and corrected for its size", "program": "VASP 6.6.1, with our DFT code for the band gap and the permittivities, and pydefect 0.10.1 for the correction", "known_error": "Hydrogen's levels were 0.09 eV from measured ones on average in eight semiconductors, though in wide gaps it came out deep where a shallow state is also seen."}, "notes": ["Charges from +1 to −1 were calculated, in a supercell of 96 atoms whose images lie 10.1 Å apart. There, at one mean-value k-point, away from Γ, VASP relaxed ten defect structures with PBEsol, and then, with r²SCAN, the best at each charge that the defect held. A relaxation stops, often at its first step in the second functional, once it is predicted to gain under 4 meV more in the first or 8 meV in the second, and that gain is counted. One that runs out of steps may have up to 50 meV left. The size correction (after Kumagai and Oba) uses a static permittivity of 12.0 to 13.7 by axis.", "Only the nearest neighbours are listed, so longer bonds may be left out.", "The remaining notes are on the crystal's structure and ground state.", "The gap in r²SCAN is typically 20 to 30% too narrow, by our tests."], "caution": "Some of these results are doubtful; see the notes after them.", "values": {"host_band_gap_eV": 3.98, "stable_charges": [1, 0], "transition_levels": [{"charges": "+1/0", "above_valence_band_eV": 3.96, "below_conduction_band_eV": 0.02, "kind": "shallow donor"}]}, "structure": {"cell": {"a": 4.31, "b": 5.326, "c": 4.771}, "sites": [["Ge", "4c", 0, 0.1578, 0.25], ["O", "8d", 0.2319, 0.1133, 0.5794]], "relaxed_in": "r²SCAN", "starting_structure": "a calculated one from the Materials Project"}, "ground_state": {"method": "r²SCAN", "program": "our DFT code", "energy_above_hull_meV_per_atom": 36, "magnetic_order": "none"}, "notes_on_the_results": {"notes": ["VASP then ran HSE06 on two of the defect's structures and on the perfect cell, with the atoms held. Those are the states that were stable in r²SCAN or might become so, and the hybrid hasn't tested any other charge. The valence-band top is the perfect cell's highest level, moved by r²SCAN's step from its k-point to the true top, and the gap of 4.0 eV is HSE06's by our DFT code.", "As the Fermi level rises through the gap, the defect's charge goes from +1 to 0. (+1/0) is shallow: no deeper state of its electron was found, and a hydrogen-like model with a calculated band mass of 0.25 free-electron masses binds it by roughly 0.02 eV. No negative state was found to be stable in the gap.", "Counting from the valence-band top, the study from r²SCAN's energies, in the same gap, has (+1/0) shallow, about 0.02 eV from the conduction-band bottom by a hydrogen-like model.", "At a charge of +1, it has 2 O at 1.18 to 1.27 Å.", "In HSE06 some of the charge is in a band at a charge of 0, so that state is left out.", "At a charge of +1, HSE06 leaves a force of 0.7 eV/Å, net of any in the perfect cell, on an atom, so that state might gain up to some tenths of an eV by relaxing.", "These further numbers aren't settled. A state at a charge of 0 isn't counted, since some of the charge is in a band. If it is counted, then by HSE06's own states, at +1 and 0, (+1/0) lies 0.45 eV inside the conduction band. The energy of so spread an electron depends on the cell. At its one k-point, the perfect crystal's lowest empty level lies 0.77 eV above the conduction-band bottom, and the electron gains up to 0.15 eV by exchange with itself.", "A shallow level's depth isn't the hybrid's own, since the model takes its mass and permittivity from the study in r²SCAN. HSE06 often makes so wide a gap too narrow, by a few tenths of an eV or, in the widest, by over 2 eV, so levels may lie further from one edge or both than is given, and one just inside the true gap may be missed.", "The remaining notes are on the crystal's structure and ground state.", "The crystal lies 36 meV per atom above another structure of this formula, one from the Materials Project in space group P4_2/mnm."]}, "run_times": {"this_property": ["Our DFT code, r²SCAN single point (12 atoms, 96 k-points): 5 s on 4 vCPUs (AMD EPYC).", "Our DFT code, HSE06 single point (12 atoms, 108 k-points): 21 s on 16 vCPUs (AMD EPYC).", "Our DFT code, r²SCAN single point with band energies (12 atoms, 216 k-points, bands at 4 k-points): 8 s on 4 vCPUs (AMD EPYC).", "Our DFT code, r²SCAN DFPT Γ-point phonons, permittivity and Born charges with their ground state (12 atoms, 150 k-points, further k-points of its own for the field's response): 25 s on 16 vCPUs (AMD EPYC).", "pydefect, finite-size charge corrections, 14 runs: 2 to 3 s each on 4 vCPUs (AMD EPYC), summing to 40 s.", "Its runs, timed or not, include those on the perfect crystal, and the semilocal search for the defect's structures."]}}